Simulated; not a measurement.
{"formula": "K3Y2PuO6", "space_group": "C2/m", "property": "relaxed structure and formation energy", "method": {"name": "r²SCAN", "program": "dft", "known_error": "On compounds of Pa to Cm in our tests, with or without rVV10, it missed over 50 measured formation enthalpies by 0.07 to 0.08 eV per atom and 147 volumes by 2.2% on average."}, "notes": ["A learned potential took the relaxation's first steps, and DFT finished it. No distortion of lower symmetry was looked for, except any that an order of spins or orbitals brings, so the crystal may be unstable against one.", "The values with spin–orbit coupling rest on a further run, with no atom moved and the spins started along c. All the others leave it out. With Pa to Cm we haven't tested the coupling's effect on the formation energy against measurement, and it can differ much between functionals and between programs.", "The hull is built from a list of measured and predicted phases of these elements, in the same method. Most of those were relaxed by a learned potential and then loosely by DFT, which in a few left the potential's cell as it was.", "In our tests the cohesive energies of 22 transition metals missed by 0.4 eV per atom on average, and a compound carries its elements' errors in proportion.", "In our tests the cohesive energies of Th to Cm missed by up to 1 eV per atom.", "The density takes Pu's mass number as 244.", "A label such as K1 counts that element's sites, in the structure's order.", "The formation energy is relative to bcc K, hcp Y (ferromagnetic in r²SCAN, unlike the real metal; the moments lower that metal by about 40 meV per Y atom), distorted δ-Pu (not its usual form, antiferromagnetic in r²SCAN, unlike the real metal) and O₂ molecules.", "Our list of phases has no other structure of this formula, so none was compared.", "A partly filled 5f shell has several states in r²SCAN, and a calculation can end in one that is up to 0.1 eV per atom above the lowest, with another gap and another ranking of the magnetic orders.", "The moments on plutonium are the spins alone, without the orbital moment, which opposes the spin and is usually as large or larger. The real moments on plutonium, and their order, may be quite different, or they may vanish. With five 5f electrons plutonium's real moment is about 1 μB at most, and with six it is zero, so a larger spin here doesn't mean a larger real moment.", "Plutonium has no stable isotope, so this crystal is radioactive.", "Its gap is called direct or indirect in the zone of the magnetic cell, which is twice as large as the crystal's primitive cell and folds its bands. r²SCAN puts the filled 5f levels of plutonium too high and the empty ones too low, so the real gap may be much wider than r²SCAN's, as it was by 1.5 to 2 eV in our tests of three dioxides.", "With spin–orbit coupling a gap in r²SCAN is usually too narrow, so it needn't be nearer the real one than the gap without.", "r²SCAN can choose the wrong magnetic order, or give one to a crystal that really has none."], "structure": {"cell": {"a": 6.054, "b": 10.539, "c": 6.515, "beta": 108}, "sites": [["K", "2a", 0, 0, 0], ["K", "4g", 0, 0.3328, 0], ["Y", "4h", 0, 0.167, 0.5], ["Pu", "2d", 0, 0.5, 0.5], ["O", "4i", 0.2212, 0, 0.6875], ["O", "8j", 0.2327, 0.3288, 0.6878]], "relaxed_in": "r²SCAN", "before_relaxation": {"source": "a calculated one from the Alexandria database", "space_group": "C2/m", "cell": {"a": 6.107, "b": 10.577, "c": 6.588, "beta": 108}, "sites": [["K", "2a", 0, 0, 0], ["K", "4g", 0, 0.3325, 0], ["Y", "4h", 0, 0.1666, 0.5], ["Pu", "2d", 0, 0.5, 0.5], ["O", "4i", 0.224, 0, 0.6871], ["O", "8j", 0.2315, 0.3308, 0.687]]}}, "values": {"formation_energy_eV_per_atom": -2.913, "energy_above_hull_meV_per_atom": 4, "cohesive_energy_eV_per_atom": 5.5, "band_gap_eV": 1.16, "gap_is_direct": false, "least_direct_gap_eV": 1.19, "density_g_per_cm3": 5.34, "volume_Å3_per_atom": 16.47, "magnetic_order": "antiferromagnetic", "kind_of_order_is_decided_in_this_method": true, "net_moment_μB_per_formula_unit": 0.0, "formation_energy_with_spin_orbit_eV_per_atom": -2.907, "band_gap_with_spin_orbit_eV": 0.99, "dimensions_of_bonding": 3, "is_polar": false, "nearest_neighbours_Å": {"Y–O": 2.31, "Pu–O": 2.37, "K–O": 2.76}, "neighbours": {"K1": "6 O (2 at 2.76 and 4 at 2.82 Å) [KO₆ octahedron, angles 77 to 103°]", "K2": "6 O (2 at 2.76, 2 at 2.81 and 2 at 2.82 Å) [KO₆ octahedron, angles 77 to 104°]", "Y": "6 O (4 at 2.31 and 2 at 2.32 Å) [YO₆ octahedron, angles 81 to 97°]", "Pu": "6 O (2 at 2.37 and 4 at 2.38 Å) [PuO₆ octahedron, angles 81 to 99°]", "O1": "2 Y at 2.32 Å, 1 Pu at 2.37 Å and 3 K (1 at 2.76 and 2 at 2.82 Å)", "O2": "2 Y at 2.31 Å, 1 Pu at 2.38 Å and 3 K (1 at 2.76, 1 at 2.81 and 1 at 2.82 Å)"}, "shortest_distances_of_other_pairs_Å": {"K–K": 3.49, "Y–Y": 3.5, "Y–Pu": 3.5, "K–Y": 3.7, "K–Pu": 3.7}, "lowest_mixture_of_other_formulas": [{"formula": "KYO2", "space_group": "R-3m", "share_of_atoms": 0.667, "formation_energy_eV_per_atom": -3.015, "structure_is_from": "the Materials Project"}, {"formula": "KPuO2", "space_group": "R-3m", "share_of_atoms": 0.333, "formation_energy_eV_per_atom": -2.72, "structure_is_from": "Alexandria"}], "energy_above_that_mixture_meV_per_atom": 4}, "notes_on_the_results": {"notes": ["Through its 6 O, Y shares edges with 3 Y and 3 Pu. Through its 6 O, Pu shares edges with 6 Y. That count leaves out K."]}, "run_times": {"relaxation_and_ground_state": ["The learned potential PET-OMat, first guess at the structure, which DFT may not use (12 atoms): 9 s on 4 vCPUs (Intel Xeon).", "r²SCAN single point, 8 runs (spin-polarised): from 15 s (12 atoms, 36 k-points, light settings) to 66 s (24 atoms, 20 k-points, light settings) on 4 vCPUs (Intel Xeon), summing to 4.8 min.", "r²SCAN single point, 4 runs (spin-polarised): from 13 s (24 atoms, 18 k-points, light settings) to 86 s (24 atoms, 96 k-points) on 16 vCPUs (Intel Xeon), summing to 2.6 min.", "r²SCAN relaxation (12 atoms, 100 k-points, spin-polarised, 7 steps): 86 s on 16 vCPUs (Intel Xeon).", "r²SCAN single point with band energies, 3 runs (24 atoms, spin-polarised): from 36 s (20 k-points, bands at 14 k-points) to 2.3 min (96 k-points, bands at 86 k-points) on 16 vCPUs (Intel Xeon), summing to 4.3 min.", "r²SCAN+SOC single point with band energies, 2 runs (24 atoms, 20 k-points): 5.6 min (bands at 14 k-points) and 21 min (with a search for the band edges over many further k-points) on 16 vCPUs (Intel Xeon).", "Together these used 9.5 vCPU-hours."]}}